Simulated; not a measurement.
{"formula": "CaLa2Sn9", "space_group": "P4/mmm", "property": "orbital make-up of the electronic states", "method": {"name": "r²SCAN, with Löwdin's projections of the states", "program": "our DFT code", "known_error": "In our tests on 61 crystals, our DFT code and VASP agreed within 0.05 eV on a centre and 1 point on a share nine times in ten, but another choice of orbitals often changes a share by 10 to 60% of itself, and typically moves a centre by 0.1 eV, or by 0.3 for an early metal's d and 0.7 for a metal's p."}, "notes": ["Our DFT code projects the states on free atoms' orbitals, made orthogonal by Löwdin's method, and our own script averages over energy, so counts and shares are approximate.", "A shell's centre is the mean energy of the middle 80% of its filled states, over all its element's atoms, and its marks are the means around their 10% and 90% points. Its count includes its share of the bonds, so a formally empty shell has one too.", "Energies are from the Fermi level, and states are counted down to −12 eV, or −17 for La 5d, Sn 5s and Sn 5p. A shell may have gaps between its marks, so its centre is a mean and needn't be a level. Weight in a distant band can pull a mark far out, and the centre too.", "Densities of states are of both spins, and are converged to about 5%, except beside narrow peaks and in dips. Those at the Fermi level are averaged over about 0.1 eV, so beside a steep edge they take in its tail.", "The rest of the states lies in shells that aren't named, such as most elements' outer s, or in no orbital, as between the atoms. Most metals' empty p shells aren't projected on, so their neighbours' counts and shares take in part of that weight.", "The empty d shell of Ca is projected on for the shares, and not for the counts.", "The d shells of Ca and La are wide enough to take in part of the neighbours' states, so their weight in the filled states and at the Fermi level can be too high.", "The f shell of La is empty in the free atom, so its count is mixed in from other states, and its weight in the filled states and at the Fermi level depends much on the projection.", "These states are calculated without spin–orbit coupling, which would split Sn 5p.", "The remaining notes are on the crystal's structure and ground state.", "r²SCAN puts grey tin, the reference for Sn, about 0.1 eV per atom too far below white tin, the metal (against the real difference in Mehl et al., arXiv:2010.07168). So a metal's formation energy can be about 0.1 eV too high for each Sn atom, as our fit to measured intermetallics also finds, with a wide scatter. That changes its energy above the hull only where elemental Sn is a competing phase."], "structure": {"cell": {"a": 4.782, "c": 14.321}, "sites": [["Ca", "1a", 0, 0, 0], ["La", "2g", 0, 0, 0.3336], ["Sn", "1c", 0.5, 0.5, 0], ["Sn", "2e", 0, 0.5, 0.5], ["Sn", "2h", 0.5, 0.5, 0.3301], ["Sn", "4i", 0, 0.5, 0.1622]], "relaxed_in": "r²SCAN", "starting_structure": "a calculated one from the Alexandria database"}, "values": {"filled_shells": {"La 5d": {"electrons_per_atom": 2.4, "centre_eV": -2.95, "lower_mark_eV": -7.5, "upper_mark_eV": -0.7}, "La 4f": {"electrons_per_atom": 0.2, "centre_eV": -1.25, "lower_mark_eV": -4.4, "upper_mark_eV": -0.1}, "Sn 5s": {"electrons_per_atom": 1.6, "centre_eV": -7.04, "lower_mark_eV": -9.6, "upper_mark_eV": -2.6}, "Sn 5p": {"electrons_per_atom": 2.5, "centre_eV": -2.84, "lower_mark_eV": -7.4, "upper_mark_eV": -0.7}}, "states_at_the_fermi_level_per_eV_per_atom": 0.56, "mean_states_per_eV_per_atom_in_ranges_from_the_fermi_level": {"−1.5 to 0 eV": 0.46, "−0.3 to 0 eV": 0.43, "0 to 0.3 eV": 0.62, "0 to 1.5 eV": 0.6}, "shares_at_the_fermi_level_percent": {"Sn 5p": 60, "La 5d": 14, "Sn 5s": 11, "La 4f": 7, "Ca 3d": 4, "the rest": 4}, "states_at_the_fermi_level_per_eV_per_atom_of_its_element": {"Ca 3d": 0.26, "La 5d": 0.46, "La 4f": 0.23, "Sn 5s": 0.081, "Sn 5p": 0.44}}, "ground_state": {"method": "r²SCAN", "program": "our DFT code", "energy_above_hull_meV_per_atom": 19, "magnetic_order": "none"}, "notes_on_the_results": {"notes": ["Within 1.5 eV of the Fermi level the density of states, per eV and atom and averaged over about 0.1 eV, is highest (0.71) at +0.65 eV. Within 1.5 eV of the Fermi level it is lowest (0.26) at −0.45 eV."]}, "run_times": {"this_property": ["Our DFT code, r²SCAN single point with density of states, 2 runs (12 atoms, 192 k-points, 980-point k-mesh for the density of states): 23 to 26 s each on 16 vCPUs (AMD EPYC).", "Of these, the runs added for the analysis of the shells (methods run: r²SCAN) used 6.9 vCPU-minutes.", "Of these, the runs added for the analysis of the Fermi level (methods run: r²SCAN) used 6.1 vCPU-minutes.", "A calculation may also rest on runs that weren't added for it."]}}